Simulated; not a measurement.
{"formula": "RbPbIrCl6", "space_group": "P-31c", "property": "Bader charges", "method": {"name": "r²SCAN+rVV10, with Bader's analysis of the density", "program": "our DFT code", "known_error": "In our tests on over 100 crystals, our DFT code's and VASP's mean charges of an element differed by 0.01 e in the median, and by about 0.3 e at most, in perchlorates, where our DFT code's match a calculation with all the electrons."}, "notes": ["A Bader charge is not an oxidation state: in a salt it's usually smaller, and in an alloy it also counts how the atoms share the space.", "Our own script averages the atoms' charges, and gives any maximum of the density on a bond between two like atoms of a non-metal or metalloid to those atoms.", "The values leave out spin–orbit coupling.", "The remaining notes are on the crystal's structure and ground state.", "In our tests on compounds of Rh, Ir, Pd, Pt or Au with oxygen or a halogen, the gap in r²SCAN+rVV10 was typically 30 to 50% narrower than HSE06's, which may itself be too wide.", "With spin–orbit coupling a gap in r²SCAN+rVV10 is usually too narrow, so it needn't be nearer the real one than the gap without."], "structure": {"cell": {"a": 7.016, "c": 12.903}, "sites": [["Rb", "2b", 0, 0, 0], ["Pb", "2c", "1/3", "2/3", 0.25], ["Ir", "2d", "2/3", "1/3", 0.25], ["Cl", "12i", 0.0581, 0.3991, 0.6423]], "relaxed_in": "r²SCAN+rVV10", "starting_structure": "a calculated one from the Alexandria database"}, "values": {"mean_charges_e": {"Rb": 0.88, "Pb": 1.33, "Ir": 1.07, "Cl": -0.55}, "mean_basin_volumes_Å3": {"Rb": 28.6, "Pb": 25.6, "Ir": 14.9, "Cl": 32.5}}, "ground_state": {"method": "r²SCAN+rVV10", "program": "our DFT code", "energy_above_hull_meV_per_atom": 75, "magnetic_order": "none"}, "notes_on_the_results": {"notes": ["The basins leave out 4% of the cell, where the density is under 0.001 electrons per bohr³."]}, "run_times": {"this_property": ["Our DFT code, r²SCAN+rVV10 single point with Bader charges (18 atoms, 75 k-points): 54 s on 4 vCPUs (Intel Xeon)."]}}